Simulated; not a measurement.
{"formula": "Al2CO", "space_group": "I-42d", "property": "lattice thermal conductivity", "of": {"temperature_K": 300}, "method": {"name": "the phonons' Boltzmann equation with three-phonon, four-phonon and isotope scattering, and wave-like tunnelling between branches, on forces from r²SCAN", "program": "The DFT code, phono3py 4.13 and FourPhonon 1.3, with our own scripts for the force constants", "known_error": "In our test of r²SCAN near 300 K on 44 crystals that are bonded in three dimensions, it lay typically 13% above single crystals' measured values and 50% above polycrystals', and one in ten was off by a factor of 2."}, "notes": ["The conductivity is a mean over directions, for the perfect lattice as it is at 0 K, whether or not that survives to this temperature.", "The force constants were fitted to the forces in 140 randomly displaced supercells, with Born charges found by perturbation theory with r²SCAN.", "The strongest bonds set the cubic forces' share, which says little of a loosely held atom.", "The carriers' medians are weighted by the heat that each mode carries, and that of the free path needn't be the product of the other two. These medians follow whichever modes still carry the heat, so more scattering can raise them.", "Branches are counted from the lowest at each wavevector.", "The phonons' mesh has 1,210 wavevectors, and a listed mode's share of the heat is that of all its equivalent wavevectors together. The modes nearest Γ also stand for the longer waves that the mesh misses, so their shares, and those of the lowest frequencies, depend on the mesh.", "Tunnelling between branches is in the conductivity, and is left out of the shares of the heat and of the medians.", "The grains' walls are taken to scatter every phonon. The values by axis within one grain include tunnelling.", "The crystal is taken as perfectly ordered, and any mixing of its elements on one kind of site, as in a solid solution, would usually lower the conductivity, and greatly if their masses differ widely.", "Wavevectors q are in the reciprocal axes of the conventional cell.", "The remaining notes are on the crystal's structure and ground state.", "The gap in r²SCAN is typically 20 to 30% too narrow, by our tests."], "values": {"conductivity_W_per_m_K": 41, "conductivity_by_axis_W_per_m_K": {"a": 39, "b": 39, "c": 46}, "isotopically_pure_conductivity_W_per_m_K": 41, "conductivity_in_100_nm_grains_W_per_m_K": 26, "conductivity_by_axis_within_one_100_nm_grain_W_per_m_K": {"a": 26, "b": 26, "c": 28}, "frequency_below_which_heat_is_carried_in_100_nm_grains_cm-1": {"50%": 208, "90%": 357}, "percent_of_heat_by_the_lowest_three_branches_in_100_nm_grains": 59, "lattice_thermal_diffusivity_mm2_per_s": 17, "isochoric_heat_capacity_MJ_per_m3_K": 2.45, "heat_carriers": {"median_free_path_nm": 38, "median_speed_km_per_s": 5.5, "median_lifetime_ps": 6.4, "percent_of_heat_capacity_that_carries_half_the_heat": 4.4}, "frequency_below_which_heat_is_carried_cm-1": {"50%": 168, "90%": 337}, "percent_of_heat_by_frequency_cm-1": {"0 to 50": 6, "50 to 100": 19, "100 to 150": 19, "150 to 200": 17, "200 to 250": 10, "250 to 300": 12, "300 to 350": 9, "350 to 400": 6, "over 400": 3}, "percent_of_heat_by_branch": {"1": 32, "2": 19, "3": 18, "4": 3, "5": 4, "6": 4, "7 to 24": 20}, "modes_that_carry_the_most_heat": [{"branch": 3, "at": "q = (1/11, 0, 0)", "equivalent_wavevectors": 4, "frequency_cm-1": 58, "speed_km_per_s": 8.4, "lifetime_ps": 61, "percent_of_heat": 2.9}, {"branch": 3, "at": "q = (1/11, 0, 1/5)", "equivalent_wavevectors": 8, "frequency_cm-1": 102, "speed_km_per_s": 10.0, "lifetime_ps": 17, "percent_of_heat": 2.0}, {"branch": 1, "at": "q = (1/11, 0, 1/5)", "equivalent_wavevectors": 8, "frequency_cm-1": 45, "speed_km_per_s": 4.6, "lifetime_ps": 69, "percent_of_heat": 1.8}, {"branch": 3, "at": "q = (0, 0, 1/5)", "equivalent_wavevectors": 2, "frequency_cm-1": 70, "speed_km_per_s": 9.6, "lifetime_ps": 48, "percent_of_heat": 1.6}, {"branch": 2, "at": "q = (1/11, 0, 0)", "equivalent_wavevectors": 4, "frequency_cm-1": 46, "speed_km_per_s": 6.7, "lifetime_ps": 53, "percent_of_heat": 1.6}, {"branch": 1, "at": "q = (2/11, 1/11, 0)", "equivalent_wavevectors": 8, "frequency_cm-1": 65, "speed_km_per_s": 7.8, "lifetime_ps": 28, "percent_of_heat": 1.5}, {"branch": 2, "at": "q = (1/11, 1/11, 1/5)", "equivalent_wavevectors": 8, "frequency_cm-1": 66, "speed_km_per_s": 5.3, "lifetime_ps": 46, "percent_of_heat": 1.4}, {"branch": 1, "at": "q = (1/11, 1/11, 1/5)", "equivalent_wavevectors": 8, "frequency_cm-1": 54, "speed_km_per_s": 5.7, "lifetime_ps": 36, "percent_of_heat": 1.2}], "heat_capacity_weighted_anharmonic_linewidth_percent_of_frequency": 0.63, "cubic_forces_at_classical_thermal_displacements_percent_of_harmonic": 13, "four_phonon_percent_of_heat_carrying_phonons_scattering": 6, "tunnelling_percent_of_conductivity": 2}, "structure": {"cell": {"a": 4.413, "c": 9.179}, "sites": [["Al", "8d", 0.2392, 0.25, 0.125], ["C", "4a", 0, 0, 0], ["O", "4b", 0, 0, 0.5]], "relaxed_in": "r²SCAN", "starting_structure": "a calculated one from the Alexandria database"}, "ground_state": {"method": "r²SCAN", "program": "dft", "energy_above_hull_meV_per_atom": 102, "magnetic_order": "none"}, "notes_on_the_results": {"notes": ["The conductivity would be 7% higher without four-phonon scattering, and 2% lower in the relaxation-time approximation.", "Our own correction for the longest sound waves, which phono3py's mesh samples poorly, gives 7% of the conductivity.", "By the fitted force constants, the lowest optical mode at Γ is 278 cm⁻¹, with 95% of its kinetic energy on Al; and the lowest mode of the waves that double the cell, at q = (1/2, 0, 1/2), is 181 cm⁻¹, with 70% of its kinetic energy on Al and 22% on C. A mode can be low because its atoms are heavy, so these shares needn't show which atom is held most loosely.", "A separate calculation of its harmonic spectrum, by frozen waves, found no imaginary mode at its own wavevectors.", "The remaining notes are on the crystal's structure and ground state.", "Another structure of this formula, one from the Materials Project in space group Pna2_1, lies 20 meV per atom below the crystal."]}, "run_times": {"this_property": ["Drawing of randomly displaced supercells: 1 s on 4 vCPUs (AMD EPYC).", "r²SCAN single point, 142 runs: from 4 s (24 atoms, 12 k-points) to 24 s (40 atoms, 12 k-points) on 4 vCPUs, summing to 35 min.", "r²SCAN single point, 2 runs (40 atoms, 16 k-points): 8 to 9 s each on 16 vCPUs (Intel Xeon).", "r²SCAN DFPT permittivity and Born charges with their ground state (8 atoms, 144 k-points, further k-points of its own for the field's response): 20 s on 4 vCPUs (Intel Xeon).", "phono3py and FourPhonon, phonon Boltzmann transport with three-phonon scattering and randomly sampled four-phonon processes, after a fit of force constants to given forces (8 atoms, 1,210 three-phonon q-points): 2.7 min on 16 vCPUs (AMD EPYC).", "Together these used 3.2 vCPU-hours."]}}